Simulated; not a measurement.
{"formula": "Ba3SrPu2O9", "space_group": "C2/m", "property": "band gap", "method": {"name": "HSE06, without phonons or spin–orbit coupling", "program": "dft", "known_error": "We have no test on such magnets, and in our tests on four magnetic dioxides of actinides HSE06 missed the measured gap by 0.3 eV on average."}, "notes": ["Spin–orbit coupling, which is left out, splits a partly filled f shell, and may change this gap markedly.", "The remaining notes are on the crystal's structure and ground state.", "A partly filled 5f shell has several states in r²SCAN, and a calculation can end in one that is up to 0.1 eV per atom above the lowest, with another gap and another ranking of the magnetic orders. An order of the 5f electrons can distort a crystal far more here than it really does: in our tests it strained a cubic one by 3.5%.", "r²SCAN puts the filled 5f levels of plutonium too high and the empty ones too low, so the real gap may be much wider than r²SCAN's, as it was by 1.5 to 2 eV in our tests of three dioxides.", "r²SCAN can choose the wrong magnetic order, or give one to a crystal that really has none."], "caution": "The crystal's structure or ground state is in some doubt; see the notes after the results.", "values": {"band_gap_eV": 2.64, "gap_type": "direct", "valence_top_at": "Γ", "conduction_bottom_at": "Γ", "least_direct_gap_eV": 2.64, "band_gap_with_spin_orbit_eV": null}, "structure": {"cell": {"a": 10.834, "b": 6.199, "c": 7.679, "beta": 90.68}, "sites": [["Ba", "2a", 0, 0, 0], ["Ba", "4i", 0.3269, 0, 0.3429], ["Sr", "2c", 0, 0, 0.5], ["Pu", "4i", 0.3267, 0, 0.8367], ["O", "2b", 0, 0.5, 0], ["O", "4e", 0.25, 0.25, 0], ["O", "4i", 0.1545, 0, 0.72], ["O", "8j", 0.1169, 0.2641, 0.3385]], "relaxed_in": "r²SCAN", "starting_structure": "a calculated one from the Alexandria database"}, "ground_state": {"method": "r²SCAN", "program": "dft", "energy_above_hull_meV_per_atom": 34, "band_gap_eV": 1.03, "band_gap_with_spin_orbit_eV": 0.68, "magnetic_order": "ferromagnetic", "kind_of_order_is_decided_in_this_method": false}, "notes_on_the_results": {"notes": ["Both edges belong to the majority spin.", "HSE06 with spin–orbit coupling isn't set up here for magnets. The change that the coupling makes in r²SCAN would leave a gap of 2.28 eV, but what it does to this partly filled shell there needn't hold in HSE06.", "The remaining notes are on the crystal's structure and ground state.", "The crystal's relaxation began in space group P-3m1 with 15 atoms in the primitive cell, and didn't keep that symmetry.", "The ground state's moments on plutonium are the spins alone, without the orbital moments that spin–orbit coupling brings. The real moments on plutonium, and their order, may be quite different, or they may vanish."]}, "run_times": {"this_property": ["HSE06 single point with band energies, 2 runs (15 atoms, 36 k-points, bands at 5 k-points, spin-polarised): 9.7 to 11 min each on 16 vCPUs (Intel Xeon).", "PBEsol+U single point, 2 runs (15 atoms, 16 k-points, spin-polarised): 16 to 94 s each on 4 vCPUs (Intel Xeon).", "PBEsol+U search for the lowest filling of the orbitals (15 atoms, 16 k-points, spin-polarised, light settings): 64 s on 4 vCPUs (Intel Xeon).", "Together these used 5.6 vCPU-hours."]}}